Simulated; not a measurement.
{"formula": "Ba8Cu3In4N5", "space_group": "Immm", "property": "Bader charges", "method": {"name": "r²SCAN+rVV10, with Bader's analysis of the density", "program": "our DFT code", "known_error": "In our tests on over 100 crystals, our DFT code's and VASP's mean charges of an element differed by 0.01 e in the median, and by about 0.3 e at most, in perchlorates, where our DFT code's match a calculation with all the electrons."}, "notes": ["Sites are numbered by element in the order of the structure's list, and are given only where an element's atoms differ by 0.05 e or more.", "A Bader charge is not an oxidation state: in a salt it's usually smaller, and in an alloy it also counts how the atoms share the space.", "Our own script averages the atoms' charges, and gives any maximum of the density on a bond between two like atoms of a non-metal or metalloid to those atoms.", "Electrons between the atoms, as in an electride, count as an atom's unless the density has a maximum there."], "values": {"mean_charges_e": {"Ba": 1.24, "Cu": 0.17, "In": -0.56, "N": -1.64}, "charges_of_unlike_sites_e": {"Cu1": 0.21, "Cu2": 0.15, "N1": -1.59, "N2": -1.65}, "mean_basin_volumes_Å3": {"Ba": 27.3, "Cu": 19.3, "In": 34.7, "N": 16.3}}, "structure": {"cell": {"a": 3.929, "b": 12.597, "c": 20.079}, "sites": [["Ba", "8l", 0, 0.3433, 0.403], ["Ba", "8l", 0, 0.3552, 0.2082], ["Cu", "2a", 0, 0, 0], ["Cu", "4i", 0, 0, 0.1923], ["In", "4g", 0, 0.3636, 0], ["In", "4i", 0, 0, 0.4196], ["N", "2b", 0, 0.5, 0.5], ["N", "8l", 0, 0.1475, 0.1948]], "relaxed_in": "r²SCAN+rVV10", "starting_structure": "a calculated one from the Open Quantum Materials Database"}, "ground_state": {"method": "r²SCAN+rVV10", "program": "our DFT code", "energy_above_hull_meV_per_atom": 4, "magnetic_order": "none"}, "run_times": {"this_property": ["Our DFT code, r²SCAN+rVV10 single point with Bader charges (20 atoms, 216 k-points): 37 s on 16 vCPUs (AMD EPYC)."]}}